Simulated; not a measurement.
{"formula": "MgSe", "space_group": "Pmmn", "property": "band gap under pressure", "method": {"name": "r²SCAN+rVV10, from cells of slightly less and more volume with the shape and atoms relaxed, at 0 K", "program": "dft", "known_error": "In our tests of r²SCAN on nine mostly stiff crystals without moments, the gap's dE/d ln V was on average 1.0 eV from the measured one and its dE/dP 7 meV per GPa, though a soft crystal's error per GPa can be many times that."}, "notes": ["The remaining notes are on the crystal's structure and ground state.", "The gap in r²SCAN+rVV10 is typically 20 to 30% too narrow, by our tests."], "structure": {"origin_choice": 2, "cell": {"a": 4.213, "b": 13.023, "c": 6.063}, "sites": [["Mg", "2a", 0.25, 0.25, 0.0686], ["Mg", "4e", 0.25, 0.599, 0.4368], ["Se", "2b", 0.25, 0.75, 0.1693], ["Se", "4e", 0.25, 0.0923, 0.3188]], "relaxed_in": "r²SCAN+rVV10", "starting_structure": "a calculated one from the Alexandria database"}, "values": {"gap_slope_with_pressure_meV_per_GPa": 93.9, "gap_slope_with_log_volume_eV": -2.73, "least_direct_gap_slope_with_log_volume_eV": -2.73, "hydrostatic_bulk_modulus_GPa": 29.0}, "measured": ["Measured on MgSe (Fm-3m): bulk modulus 62.8 GPa (powder, energy-dispersive X-ray diffraction under pressure)."], "ground_state": {"method": "r²SCAN+rVV10", "program": "dft", "energy_above_hull_meV_per_atom": 100, "band_gap_eV": 3.24, "magnetic_order": "none"}, "notes_on_the_results": {"notes": ["With 2% less and more volume (steps of 0.02 in ln V), and the shape and atoms relaxed, the pressure changes by +0.55 and −0.61 GPa, which is a bulk modulus of 29.0 GPa. Each 1% of volume changes a by 0.18%, b by 0.01% and c by 0.81%.", "The r²SCAN+rVV10 gap changes by +50 meV when squeezed and by −59 meV when stretched, so dE/d ln V is −2.73 eV and dE/dP is 93.9 meV per GPa.", "The gap stays direct, so the least direct gap has nearly the same slope.", "The remaining notes are on the crystal's structure and ground state.", "The crystal lies 100 meV per atom above another structure of this formula, a measured one (COD 9008673) in space group Fm-3m."]}, "run_times": {"this_property": ["r²SCAN+rVV10 relaxation in a fixed cell, 8 runs (12 atoms, 120 k-points): from 8 s (1 step) to 32 s (4 steps) on 16 vCPUs, summing to 1.7 min.", "r²SCAN+rVV10 single point with band energies, 2 runs (12 atoms, 30 k-points, bands at 22 k-points): 16 to 24 s each on 4 vCPUs (Intel Xeon).", "r²SCAN+rVV10 single point with band energies (12 atoms, 30 k-points, bands at 39 k-points): 20 s on 16 vCPUs (Intel Xeon).", "Together these used 35 vCPU-minutes."]}}